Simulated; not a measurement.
{"formula": "Ag2SO4", "space_group": "Fddd", "property": "the formation energy and the cohesive energy", "method": {"name": "the RPA on formation and cohesion, starting from the crystal as relaxed in r²SCAN", "program": "VASP 6.6.1", "as_run": ["VASP calculated the energy by the RPA, with exact exchange, on r²SCAN's orbitals, for the structure that r²SCAN relaxed, and moved no atom."], "by_quantity": ["formation energy, cohesive energy: RPA"], "in_general": "Exact exchange plus correlation in the random-phase approximation (RPA), on r²SCAN's orbitals, for the relaxed crystal, its elements and most free atoms, without vibrations. It takes metals and magnets. In our tests it missed 41 measured formation enthalpies by 0.05 eV per atom on average, and r²SCAN by 0.07. Twelve light insulators' cohesive energies were 0.1 to 0.4 eV per atom below the measurements in Goldzak et al. (2022). VASP gives the exchange and correlation energies. In a second check, our DFT code repeats them for the crystal and most elements, but no free atom. Our own scripts combine and extrapolate runs with several cutoffs, k-meshes, boxes and frozen cores.", "caveats": ["In our tests the RPA bound most nonmagnetic oxides and fluorides too weakly, usually by under 0.1 eV per atom, and at worst by about 0.2.", "The error is judged from the changes with the k-mesh and from tests against a second program. The cohesive energy's error also has an allowance for the free atoms, which is largest, and partly a guess, for an open d shell. Both errors leave out the RPA's own error.", "The RPA's orbitals, r²SCAN's and not PBEsol's, were chosen here partly because they matched measured energies and volumes slightly better, in tests that may have included this crystal."]}, "notes": ["VASP calculated the energy by the RPA, with exact exchange, on r²SCAN's orbitals, for the structure that r²SCAN relaxed, and moved no atom.", "The error is judged from the changes with the k-mesh and from tests against a second program. The cohesive energy's error also has an allowance for the free atoms, which is largest, and partly a guess, for an open d shell. Both errors leave out the RPA's own error. Between two forms of one formula the elements cancel, which usually leaves an error of 0.01 to 0.025 eV per atom. The calculations went as far as 27 k-points for Ag₂SO₄, with reduced cutoffs on the finest mesh."], "structure": {"origin_choice": 2, "cell": {"a": 5.573, "b": 10.963, "c": 12.541}, "sites": [["Ag", "16f", 0.125, 0.4263, 0.125], ["S", "8a", 0.125, 0.125, 0.125], ["O", "32h", 0.0267, 0.2955, 0.4436]], "relaxed_in": "r²SCAN", "starting_structure": "a measured one from the Crystallography Open Database"}, "values": {"formation_energy_by_the_RPA_in_eV_per_atom": -0.96, "cohesive_energy_by_the_RPA_in_eV_per_atom": 3.54}, "notes_on_the_results": {"notes": ["Formation energy by the RPA: −0.96 ± 0.03 eV per atom, from fcc Ag (space group Fm-3m), orthorhombic S₈ (space group Fddd) and O₂ molecules, whose energies were found beforehand. That form of S is over our size limit for this set-up of the RPA, so its energy is taken as that of rhombohedral S₆ (space group R-3), less the 40 meV per atom by which r²SCAN+rVV10 puts that above it. Solid Ag and S are as r²SCAN+rVV10 relaxed them.", "r²SCAN itself gives a formation energy of −0.986 eV per atom. In our tests the RPA bound most nonmagnetic oxides and fluorides too weakly, usually by under 0.1 eV per atom, and at worst by about 0.2.", "Cohesive energy by the RPA: 3.54 ± 0.06 eV per atom, from free atoms, without zero-point motion. For comparison, it gives 2.74 for fcc Ag, 2.73 for orthorhombic S₈ and 2.46 for O₂ molecules, in eV per atom.", "r²SCAN itself gives a cohesive energy of 3.85 eV per atom. On the same structure as the RPA, exact exchange alone gives 1.7 eV per atom."], "on_the_method": {"uncertainty_of_the_calculation": {"formation energy": "0.03 eV per atom", "cohesive energy": "0.06 eV per atom"}}}, "run_times": {"this_calculation": ["Choice of k-meshes: 2 s on 4 vCPUs (Intel Xeon).", "VASP, r²SCAN ground state, 3 runs (14 atoms): from 29 s (3×3×3 k-mesh) to 2.0 min (6×6×6 k-mesh) on 16 vCPUs (AMD EPYC), summing to 3.2 min.", "VASP, RPA@r²SCAN total energy with its ground state (14 atoms, 2×2×2 k-mesh, 540 eV cutoff, all bands, 360 eV response cutoff): 3.5 h on 32 vCPUs (AMD EPYC).", "VASP, RPA@r²SCAN total energy at reduced cutoffs with its ground state (14 atoms, 2×2×2 k-mesh, 400 eV cutoff, bands to 220 eV, 150 eV response cutoff): 7.6 min on 16 vCPUs (AMD EPYC).", "VASP, RPA@r²SCAN total energy at reduced cutoffs with its ground state (14 atoms, 3×3×3 k-mesh, 400 eV cutoff, bands to 220 eV, 150 eV response cutoff): 24 min on 32 vCPUs (AMD EPYC).", "Together these used 128 vCPU-hours."]}}